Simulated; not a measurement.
{"formula": "HfMn6GaSn5", "space_group": "P-6m2", "property": "orbital make-up of the electronic states", "method": {"name": "r²SCAN, with Löwdin's projections of the states", "program": "our DFT code", "known_error": "In our tests on 61 crystals, our DFT code and VASP agreed within 0.05 eV on a centre and 1 point on a share nine times in ten, but another choice of orbitals often changes a share by 10 to 60% of itself, and typically moves a centre by 0.1 eV, or by 0.3 for an early metal's d and 0.7 for a metal's p."}, "notes": ["Our DFT code projects the states on free atoms' orbitals, made orthogonal by Löwdin's method, and our own script averages over energy, so counts and shares are approximate.", "A shell's centre is the mean energy of the middle 80% of its filled states, over all its element's atoms, and its marks are the means around their 10% and 90% points. Its count includes its share of the bonds, so a formally empty shell has one too.", "Energies are from the Fermi level, and states are counted down to −12 eV, or −17 for Hf 5d, Ga 4s, Ga 4p, Sn 5s and Sn 5p. A shell may have gaps between its marks, so its centre is a mean and needn't be a level. Weight in a distant band can pull a mark far out, and the centre too.", "Densities of states are of both spins, and are converged to about 5%, except beside narrow peaks and in dips. Those at the Fermi level are averaged over about 0.1 eV, so beside a steep edge they take in its tail.", "The rest of the states lies in shells that aren't named, such as most elements' outer s, or in no orbital, as between the atoms. Most metals' empty p shells aren't projected on, so their neighbours' counts and shares take in part of that weight.", "These states are calculated without spin–orbit coupling, which would split Hf 5d and Sn 5p.", "The remaining notes are on the crystal's structure and ground state.", "r²SCAN puts grey tin, the reference for Sn, about 0.1 eV per atom too far below white tin, the metal (against the real difference in Mehl et al., arXiv:2010.07168). So a metal's formation energy can be about 0.1 eV too high for each Sn atom, as our fit to measured intermetallics also finds, with a wide scatter. That changes its energy above the hull only where elemental Sn is a competing phase.", "A non-collinear magnetic order, of which none was calculated, may be lower.", "r²SCAN can give a metal moments that are too large, or that the real one lacks, and can choose the wrong order.", "r²SCAN's large moments on Mn made several metals' volumes over 5% too large in our tests."], "caution": "The crystal's structure or ground state is in some doubt; see the notes after the results.", "values": {"filled_shells": {"Hf 5d": {"electrons_per_atom": 3.1, "centre_eV": -2.1, "lower_mark_eV": -6.4, "upper_mark_eV": -0.3}, "Mn 3d": {"electrons_per_atom": 5.7, "centre_eV": -2.66, "lower_mark_eV": -4.3, "upper_mark_eV": -0.7}, "Ga 4s": {"electrons_per_atom": 1.3, "centre_eV": -6.77, "lower_mark_eV": -9.3, "upper_mark_eV": -2.8}, "Ga 4p": {"electrons_per_atom": 2.6, "centre_eV": -3.12, "lower_mark_eV": -7.1, "upper_mark_eV": -0.8}, "Sn 5s": {"electrons_per_atom": 1.5, "centre_eV": -7.65, "lower_mark_eV": -10.3, "upper_mark_eV": -2.7}, "Sn 5p": {"electrons_per_atom": 3.0, "centre_eV": -3.4, "lower_mark_eV": -7.4, "upper_mark_eV": -0.8}}, "states_at_the_fermi_level_per_eV_per_atom": 0.59, "mean_states_per_eV_per_atom_in_ranges_from_the_fermi_level": {"−1.5 to 0 eV": 0.67, "−0.3 to 0 eV": 0.63, "0 to 0.3 eV": 0.43, "0 to 1.5 eV": 0.59}, "shares_at_the_fermi_level_percent": {"Mn 3d": 63, "Sn 5p": 17, "Hf 5d": 8, "Ga 4p": 3, "Sn 5s": 2, "the rest": 8}, "states_at_the_fermi_level_per_eV_per_atom_of_its_element": {"Hf 5d": 0.6, "Mn 3d": 0.79, "Ga 4s": 0.029, "Ga 4p": 0.21, "Sn 5s": 0.029, "Sn 5p": 0.26}}, "structure": {"cell": {"a": 5.484, "c": 8.979}, "sites": [["Hf", "1a", 0, 0, 0], ["Mn", "6n", 0.4968, 0.5032, 0.2392], ["Ga", "1c", "1/3", "2/3", 0], ["Sn", "1d", "1/3", "2/3", 0.5], ["Sn", "1e", "2/3", "1/3", 0], ["Sn", "1f", "2/3", "1/3", 0.5], ["Sn", "2g", 0, 0, 0.3291]], "relaxed_in": "r²SCAN", "starting_structure": "a calculated one, made by putting other elements into a structure from the Materials Project or the Crystallography Open Database and relaxing it with the learned potential PET-OMat"}, "ground_state": {"method": "r²SCAN", "program": "our DFT code", "energy_above_hull_meV_per_atom": 24, "magnetic_order": "antiferromagnetic"}, "notes_on_the_results": {"notes": ["Within 1.5 eV of the Fermi level the density of states, per eV and atom and averaged over about 0.1 eV, is highest (0.83) at −0.40 eV. Within 1.5 eV of the Fermi level it is lowest (0.36) at +0.25 eV.", "The remaining notes are on the crystal's structure and ground state.", "In its magnetic order, a distortion strains the crystal by up to 0.3% and shifts atoms by up to 0.08 Å, which is averaged out in the structure that is given."]}, "run_times": {"this_property": ["Our DFT code, r²SCAN single point with density of states (26 atoms, 7×7×7 k-mesh, 13×13×13 k-mesh for the density of states, spin-polarised): 23 min on 16 vCPUs (AMD EPYC)."]}}